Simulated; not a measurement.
{"formula": "NaAlI4", "space_group": "Pnma", "property": "lattice thermal conductivity", "of": {"temperature_K": 600}, "method": {"name": "the phonons' Boltzmann equation with three-phonon, four-phonon and isotope scattering, and wave-like tunnelling between branches, on forces from r²SCAN+rVV10", "program": "The DFT code, phono3py 4.13 and FourPhonon 1.3, with our own scripts for the force constants", "known_error": "In our tests near 300 K, some in PBEsol, crystals that were too anharmonic for this method or had imaginary modes came out at 0.3 to 4 times the measured value."}, "notes": ["An element's sites are numbered in the order in which the structure lists them.", "Wavevectors q are in the reciprocal axes of the conventional cell.", "The values leave out spin–orbit coupling.", "The remaining notes are on the crystal's structure and ground state.", "The gap of a halide in r²SCAN+rVV10 is typically 25 to 35% too narrow, by our tests.", "With spin–orbit coupling a gap in r²SCAN+rVV10 is usually too narrow, so it needn't be nearer the real one than the gap without."], "caution": "Some of these results are doubtful; see the notes after them.", "structure": {"cell": {"a": 14.714, "b": 8.063, "c": 8.014}, "sites": [["Na", "4c", 0.1523, 0.25, 0.0532], ["Al", "4c", 0.3986, 0.25, 0.3026], ["I", "4c", 0.0367, 0.25, 0.3855], ["I", "4c", 0.4483, 0.25, 0.6075], ["I", "8d", 0.2023, 0.4987, 0.7399]], "relaxed_in": "r²SCAN+rVV10", "starting_structure": "a measured one from the Crystallography Open Database"}, "values": {"conductivity_W_per_m_K": null}, "ground_state": {"method": "r²SCAN+rVV10", "program": "dft", "energy_above_hull_meV_per_atom": 0, "magnetic_order": "none"}, "notes_on_the_results": {"notes": ["The conductivity isn't settled, since in displacements as large as thermal motion's at 600 K the cubic forces are 32.2% of the harmonic ones, and we trust force constants of the lattice at rest only up to 30%. The fitted force constants give no imaginary phonon.", "Its phonons' widths are on average 30.2% of their frequencies, counting none as over 100%, where we trust this perturbation theory only up to 8%. Without four-phonon scattering, whose calculated rates are unsure once they are so high, the mean width would be 16.6%. The solution itself came to 0.17 W/(m K), as a mean over directions. That and the figures below may be far off, and count as no values. In our tests, crystals that were too anharmonic mostly came out at 0.4 to 0.9 times their measured conductivities, but CuI at 4 times. The force constants were fitted to the forces in 58 randomly displaced supercells, with Born charges found by perturbation theory with r²SCAN.", "By direction, the solution came to 0.17 W/(m K) along a, 0.17 along b and 0.17 along c.", "The heat capacity is 1.03 MJ/(m³ K). In displacements as large as classical thermal motion's, the cubic forces are 32% of the harmonic ones. The strongest bonds set that figure, which says little of a loosely held atom. Over all the modes, most of which carry little heat, the phonons' widths are on average 30.2% of their frequencies, and would be 16.6% without four-phonon scattering. Four-phonon collisions make 34% of the scattering of those that carry the heat.", "Half of the heat is carried by phonons below 16 cm⁻¹, and nine tenths below 60, in a spectrum that reaches 366 and whose widest gap runs from 148 to 312. Half is carried by free paths of over 2.8 nm, in modes that hold 0.78% of the heat capacity. Half is carried by phonons that are faster than 1.1 km/s, and half by those that live longer than 2.3 ps. These medians follow whichever modes still carry the heat, so more scattering can raise them.", "By frequency, in steps of 50 cm⁻¹ from zero, the shares of the heat are 89, 5, 1, 0, 0, 0 and 3%, with 2% above 350. By branch, counted from the lowest at each wavevector, the first 6 carry 19, 25, 20, 6, 1 and 2%, and the other 66 together 28%.", "These are the 8 modes with the largest shares of the heat on this mesh of 245 wavevectors, each with its number of equivalent wavevectors, its frequency, speed and lifetime, and their joint share: branch 3 at q = (1/5, 0, 0), ×2, 10 cm⁻¹, 2.2 km/s, 11 ps, 4.2%; branch 3 at q = (0, 0, 1/7), ×2, 12 cm⁻¹, 2.0 km/s, 6.5 ps, 3.1%; branch 4 at q = (1/5, 0, 1/7), ×4, 16 cm⁻¹, 2.1 km/s, 3.6 ps, 3.0%; branch 2 at q = (1/5, 1/7, 0), ×4, 10 cm⁻¹, 1.4 km/s, 8.3 ps, 2.9%; branch 3 at q = (0, 1/7, 0), ×2, 14 cm⁻¹, 2.0 km/s, 5.7 ps, 2.8%; branch 2 at q = (1/5, 1/7, 1/7), ×8, 13 cm⁻¹, 1.3 km/s, 4.6 ps, 2.6%; branch 2 at q = (1/5, 0, 0), ×2, 6 cm⁻¹, 1.3 km/s, 14 ps, 2.0%; branch 1 at q = (1/5, 1/7, 1/7), ×8, 10 cm⁻¹, 1.1 km/s, 4.8 ps, 1.9%. The modes nearest Γ also stand for the longer waves that the mesh misses, so their shares, and those of the lowest frequencies, depend on the mesh. The four-phonon rates are sampled at random, so the lifetime and share of a mode that is scattered mostly that way can be far off.", "It would be 25% higher without four-phonon scattering, the same with one isotope of each element, and the same by relaxation times, which treat every collision as resisting the flow. Tunnelling between modes gives 64% of it, or 0.11 W/(m K), which is left out of the shares of the heat above. Our own correction for the longest sound waves, which phono3py's mesh samples poorly, gives 5% of the conductivity. In grains of 100 nm, whose walls scatter every phonon, it is 0.16 W/(m K), or 94% as much. That includes 0.11 W/(m K) of tunnelling, which was calculated again with the walls' scattering added to the modes' widths. Of the heat in those grains, tunnelling aside, half is carried below 17 cm⁻¹ and nine tenths below 62, and the lowest three branches carry 62%. With tunnelling, the conductivity within such a grain is 0.16 W/(m K) along a, 0.16 along b and 0.17 along c. Tunnelling isn't calculated again for the mean values without four-phonon scattering and with one isotope of each element, but is held at 0.11 W/(m K).", "By the fitted force constants, the lowest optical mode at Γ is 16 cm⁻¹, with 75% of its kinetic energy on I (69% on I3) and 24% on Na; and the lowest mode of the waves that double the cell, at q = (1/2, 0, 0), is 10 cm⁻¹, moving the atoms mostly along b, with 89% of its kinetic energy on I (48% on I3 and 22% on I1). Under 40 cm⁻¹ the fit can be off by tens of cm⁻¹, and can hide a weak instability. A mode can be low because its atoms are heavy, so these shares needn't show which atom is held most loosely.", "At 600 K its phonons are strongly damped. Heat then also shifts their frequencies, which is left out, and can change the value by a third or more.", "A separate calculation of its harmonic spectrum, by frozen waves, found no imaginary mode at its own wavevectors.", "The remaining notes are on the crystal's structure and ground state.", "The ground state's band edges weren't searched for again with spin–orbit coupling, so its gap with that may be too wide."]}, "run_times": {"this_property": ["Drawing of randomly displaced supercells: 1 s on 4 vCPUs (AMD EPYC).", "r²SCAN+rVV10 single point, 62 runs: from 14 s (72 atoms, 2 k-points) to 58 s (120 atoms, 3 k-points) on 16 vCPUs, summing to 27 min.", "r²SCAN DFPT permittivity and Born charges with their ground state (24 atoms, 18 k-points, further k-points of its own for the field's response): 65 s on 16 vCPUs (AMD EPYC).", "phono3py and FourPhonon, phonon Boltzmann transport with three-phonon scattering and randomly sampled four-phonon processes, after a fit of force constants to given forces (24 atoms, 245 three-phonon q-points): 7.2 min on 16 vCPUs (AMD EPYC).", "Together these used 9.4 vCPU-hours."]}}